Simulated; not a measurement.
{"material": "amorphous Ta₇₄Zr₂₆ oxide", "nominal_atomic_percent": {"O": 70.33, "Ta": 21.96, "Zr": 7.72}, "how_its_cells_were_made": "The learned potential PET-MAD-S 1.6 cooled 6 melts of about 100 atoms (starting temperature 4100 to 4500 K) at 91 to 99 K/ps, with its pressure corrected to DFT's, to 45% of their starting temperature, and then to 300 K in a few ps. VASP, in r²SCAN+rVV10 without spin, then relaxed each glass's atoms and volume at 0 K. Springs kept the hot anions from pairing. So fast a quench leaves more disorder than a real glass has, and the composition may really crystallise or unmix.", "cell": "Number 6 of 6. One cell's values scatter about the glass's.", "atoms_in_the_cell": {"O": 71, "Ta": 22, "Zr": 8}, "structure": {"method": "A learned potential's quench, last relaxed in r²SCAN+rVV10 by our DFT code.", "cubic_cell_side_angstrom": 11.065, "positions_angstrom": {"O": [[8.66, 5.35, 10.99], [0.92, 8.02, 4.63], [2.02, 4.84, 8.48], [8.84, 4.13, 7.42], [9.53, 9.58, 5.51], [6.14, 0.33, 6.48], [8.27, 0.12, 7.89], [8.67, 1.6, 5.6], [6.4, 5.88, 1.75], [0.75, 9.27, 2.19], [4.45, 3.27, 2.69], [1.63, 2.17, 5.7], [0.96, 10.65, 4.28], [8.83, 1.79, 2.33], [4.9, 8.87, 7.95], [6.4, 3.17, 6.92], [9.65, 10.27, 2.39], [6.9, 0.98, 0.57], [0.78, 0.49, 0.84], [7.08, 3.65, 3.06], [4.74, 2.13, 5.19], [3.66, 3.57, 7.02], [3.92, 7.83, 5.38], [8.53, 4.24, 5.05], [1.15, 10.35, 7.1], [4.22, 1.63, 0.17], [1.5, 3.25, 1.06], [2.2, 6.13, 6.23], [3.43, 10.95, 4.47], [7.56, 6.73, 7.08], [10.37, 1.93, 7.59], [10.21, 2.93, 10.17], [5.75, 0.85, 8.78], [7.95, 8.98, 8.93], [3.8, 5.89, 2.45], [4.64, 5.9, 7.55], [4.94, 5.85, 10.04], [7.08, 9.52, 1.51], [1.88, 2.18, 9.83], [2.78, 10.09, 9.38], [9.48, 8.2, 0.44], [4.8, 3.03, 9.03], [3.01, 4.65, 10.73], [3.16, 8.56, 3.11], [7.22, 9.26, 6.55], [5.81, 5.36, 4.77], [10.68, 8.17, 8.34], [0.76, 5.79, 0.14], [0.82, 8.85, 10.72], [10.15, 6.77, 6.3], [3.25, 7.56, 0.16], [6.12, 3.69, 0.28], [5.94, 0.78, 2.8], [10.55, 5.21, 8.99], [9.84, 7.6, 3.09], [5.97, 9.84, 10.15], [2.14, 7.82, 8.11], [7.12, 4.94, 9.06], [2.76, 1.17, 2.53], [0.31, 4.36, 6.47], [2.5, 4.62, 4.29], [7.86, 2.46, 9.57], [8.95, 10.77, 0.01], [7.64, 10.67, 3.97], [10.92, 10.8, 9.57], [1.28, 6.52, 2.37], [6.84, 7.42, 10.82], [9.75, 4.79, 2.25], [10.5, 2.93, 4.32], [3.46, 0.73, 7.07], [3.24, 10.31, 1.07]], "Ta": [[3.8, 7.52, 7.15], [2.39, 10.17, 2.84], [10.75, 10.06, 0.61], [4.45, 1.56, 3.47], [7.8, 8.97, 10.92], [7.8, 0.15, 2.11], [2.6, 6.05, 0.98], [7.93, 10.97, 5.74], [2.29, 1.69, 0.54], [2.15, 4.06, 5.97], [3.91, 4.67, 8.93], [8.89, 4.23, 9.39], [10.61, 9.09, 3.91], [9.89, 3.09, 6.15], [2.09, 0.36, 5.86], [5.04, 1.96, 7.17], [1.03, 9.45, 8.86], [6.62, 5.53, 10.88], [5.58, 4.78, 3.02], [5.94, 2.02, 10.5], [6.44, 10.11, 8.19], [8.99, 3.44, 3.25]], "Zr": [[4.01, 9.35, 10.66], [7.1, 4.98, 6.38], [8.91, 8.12, 7.11], [0.94, 3.97, 10.13], [9.44, 1.13, 9.17], [0.49, 6.36, 7.55], [2.49, 6.83, 4.13], [10.35, 6.5, 1.45]]}}, "density": {"method": "The volume that VASP's r²SCAN+rVV10 gave after the learned potential's quench.", "known_error": "It was 4% from the measured density (root mean square) in 45 oxide glasses and dense films.", "g_per_cm3": 7.17}, "thermal_conductivity": {"method": "Calculated by the harmonic theory of Allen and Feldman, in r²SCAN+rVV10 without spin, by our plane-wave PAW DFT code. That relaxed the cell's atoms again at its volume, to 0.003 eV/Å, and found its force constants by perturbation theory, at 500 eV and Γ. They were interpolated to 4×4×4 wavevectors, with the long-ranged forces of the Born charges. A mode's diffusivity sums its couplings to the others by the heat flux, and we gave that sum's delta function a Gaussian's standard deviation of 1.1 meV, which is four spacings of the lower half of the modes. The modes have Bose–Einstein statistics, and the structure is frozen at every temperature. Anharmonicity, the long free paths of sound waves, any electrons' heat and a film's interfaces are left out.", "known_error": "It usually reads low, and it failed its check on films. For about 55 bulk oxide glasses at room temperature, it gave a median 0.8 of the measured value, and 0.65 to 1.1 for eight in ten. About a quarter of those were measured as diffusivities, which we multiplied by our own heat capacities. For 19 oxide and nitride films the median was 0.8 too, but that range was 0.5 to 1.6, and it predicted the changes between one laboratory's films no better than assuming none. In–Zn and In–Ga–Zn oxides read 0.45 to 0.75, and no oxide of Hf or Zr could be checked. Other temperatures are nearly unchecked, and the cold values can be much lower still, as Si₃N₄'s was at 100 K.", "at_300_k_w_per_m_k": 0.768, "along_x_y_and_z_at_300_k_w_per_m_k": [0.737, 0.764, 0.804], "by_temperature_w_per_m_k": {"100 K": 0.394, "150 K": 0.535, "200 K": 0.637, "250 K": 0.713, "300 K": 0.768, "400 K": 0.841, "500 K": 0.882, "600 K": 0.908}}, "dielectric_response": {"method": "Perturbation theory in r²SCAN+rVV10 by our DFT code, on a shifted 2×2×2 mesh, with the ions' part from the harmonic modes at Γ. One soft mode can dominate that part in a cell.", "known_error": "These weren't themselves checked against measurements. In 356 oxide cells both constants were a median 2% above those of a method in VASP, whose static constant erred by about 25% against measured oxides. That one was 1.6 to 1.8 times too high for five of nine films with much La or Zr, and only 0.4 to 0.6 of the four highest measured constants, those of Nb₂O₅, SrTa₂O₆, LaLuO₃ and a bismuth borate.", "electronic_dielectric_constant": 4.42, "static_dielectric_constant": 20.3, "mean_born_charges_e": {"O": -2.51, "Ta": 6.17, "Zr": 5.33}}, "run_times": ["r²SCAN+rVV10 relaxation, perturbation theory with a field and Allen–Feldman sums in our DFT code (101 atoms): 671 s on 16 vCPUs (AMD EPYC)."]}